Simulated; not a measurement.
{"formula": "Sr2CoO3Cl", "space_group": "P2_1/m", "property": "phonon spectrum", "method": {"name": "harmonic phonons by finite displacements in r²SCAN+U", "program": "Our DFT code for the forces and phonopy 4.13 for the dynamical matrices, with our own scripts for the force constants, their interpolation and the sums", "known_error": "In our tests of r²SCAN, 11 of 136 crystals with a measured structure had an imaginary mode, and in 7 crystals whose lowest mode was at 20i to 73i cm⁻¹, VASP's lay within 9 cm⁻¹ of it. Those tests had phonopy's usual interpolation, and not this one, which hasn't been tested against measurement. It's least sure for the softest sound waves, which it can make too stiff or too soft, above all in layers, chains or molecules."}, "notes": ["The force constants are from frozen waves at 8 distinct wavevectors, on a superlattice that is at least 7 Å across.", "Its magnetic state has less symmetry than its space group, as has any distortion that comes with it, which can split modes, and where it makes two kinds of one named point, the softer is listed.", "The LO–TO splitting is from Born charges and ε∞ found by perturbation theory in our DFT code with PBEsol+U, on the crystal as relaxed in PBEsol+U, with a U of 3.32 eV on Co, so the longitudinal modes and the highest frequency are less sure than the rest.", "The optical frequencies at Γ are without the shift of the longitudinal modes.", "The zone's boundary is listed only where a wave doubles the cell.", "A negative frequency is an imaginary one.", "Wavevectors q are in the reciprocal axes of the conventional cell.", "The remaining notes are on the crystal's structure and ground state.", "A real form can lie above another if it is made at high pressure or temperature. DFT can also misrank two forms, as r²SCAN puts rutile above anatase, and hcp Co above bcc.", "In our tests on oxides, the gap in r²SCAN with a U missed measured ones by 0.5 eV on average, and was about as often too wide as too narrow.", "r²SCAN+U can choose the wrong magnetic order, or give one to a crystal that really has none.", "With a U, an order of the d orbitals can distort a crystal far more than it really does."], "caution": "Some of these results are doubtful; see the notes after them.", "structure": {"cell": {"a": 3.866, "b": 3.973, "c": 14.305, "beta": 90.62}, "sites": [["Sr", "2e", 0.2423, 0.25, 0.342], ["Sr", "2e", 0.2432, 0.25, 0.0987], ["Co", "2e", 0.2637, 0.25, 0.797], ["O", "2e", 0.2387, 0.25, 0.9258], ["O", "2e", 0.7365, 0.25, 0.2252], ["O", "2e", 0.7548, 0.25, 0.7702], ["Cl", "2e", 0.2532, 0.25, 0.5771]], "relaxed_in": "r²SCAN+U (U = 2.3 eV on Co)", "starting_structure": "a measured one from the Crystallography Open Database"}, "values": {"has_imaginary_modes": true, "most_imaginary_frequency_cm-1": -233, "most_imaginary_at": "q = (1/2, 1/2, 1/2)", "highest_frequency_cm-1": 662, "optical_frequencies_at_gamma_cm-1": [54, 54, 88, 91, 97, 106, 107, 121, 139, 154, 155, 164, 166, 171, 171, 175, 181, 184, 192, 194, 197, 216, 218, 223, 244, 275, 275, 332, 332, 343, 344, 383, 450, 488, 488, 515, 516, 616, 620], "highest_longitudinal_frequency_at_gamma_cm-1": 645, "frequencies_at_zone_boundary_cm-1": {"q = (1/2, 1/2, 1/2)": [-233, -232, 113, 114, 119, 119, 123, 123, 130, 130, 135, 135, 148, 148, 152, 152, 161, 161, 177, 177, 198, 198, 207, 207, 212, 213, 258, 258, 308, 308, 324, 324, 335, 335, 344, 344, 458, 458, 503, 503, 620, 620], "q = (1/2, 1/2, 0)": [-233, -232, 113, 113, 120, 120, 124, 124, 128, 128, 140, 140, 144, 144, 149, 149, 162, 162, 188, 188, 192, 192, 201, 201, 217, 217, 258, 258, 308, 308, 324, 324, 335, 335, 344, 344, 458, 458, 503, 504, 620, 620], "q = (1/2, 0, 0)": [-112, -97, 101, 105, 105, 106, 121, 124, 125, 125, 127, 130, 160, 162, 162, 174, 175, 177, 185, 185, 198, 204, 211, 213, 229, 231, 270, 288, 297, 297, 342, 343, 353, 363, 396, 420, 447, 456, 459, 459, 601, 604], "q = (1/2, 0, 1/2)": [-112, -97, 101, 103, 105, 106, 120, 121, 125, 125, 134, 135, 162, 162, 163, 167, 175, 177, 179, 188, 198, 202, 214, 216, 229, 231, 270, 288, 297, 298, 342, 343, 352, 363, 397, 421, 447, 456, 459, 459, 601, 604], "q = (0, 0, 1/2)": [29, 29, 35, 39, 40, 80, 97, 100, 101, 101, 139, 151, 157, 159, 159, 160, 173, 178, 180, 182, 185, 191, 201, 213, 216, 222, 223, 244, 275, 275, 332, 332, 344, 344, 450, 450, 488, 488, 516, 516, 620, 662], "q = (0, 1/2, 0)": [49, 49, 96, 96, 108, 108, 122, 122, 128, 128, 140, 140, 161, 161, 170, 170, 177, 177, 184, 184, 208, 208, 215, 215, 248, 248, 266, 266, 310, 310, 343, 343, 351, 351, 421, 421, 490, 490, 511, 511, 578, 579], "q = (0, 1/2, 1/2)": [50, 51, 96, 96, 107, 107, 122, 122, 131, 131, 137, 137, 160, 161, 166, 166, 177, 177, 191, 191, 201, 201, 217, 217, 248, 248, 266, 267, 311, 311, 343, 343, 350, 351, 421, 421, 490, 490, 511, 511, 578, 579]}, "dispersion_cm-1": {"(ζ, 0, 0)": {"ζ = 0": [0, 0, 0, 54, 54, 88, 92, 97, 106, 107, 121, 139, 154, 160, 164, 166, 171, 172, 181, 184, 192, 194, 197, 199, 216, 218, 236, 244, 275, 279, 332, 332, 344, 381, 389, 450, 488, 488, 516, 561, 616, 620], "ζ = 1/4*": [-41, -21, 73, 78, 94, 97, 100, 102, 109, 125, 138, 145, 151, 163, 163, 168, 173, 181, 183, 185, 198, 200, 204, 211, 217, 224, 249, 263, 284, 297, 335, 335, 346, 390, 395, 410, 474, 474, 475, 494, 616, 623], "ζ = 1/2": [-112, -97, 101, 105, 105, 106, 121, 124, 125, 125, 127, 130, 160, 162, 162, 174, 175, 177, 185, 185, 198, 204, 211, 213, 229, 231, 270, 288, 297, 297, 342, 343, 353, 363, 396, 420, 447, 456, 459, 459, 601, 604]}, "(0, ζ, 0)": {"ζ = 0": [0, 0, 0, 54, 54, 88, 91, 97, 106, 107, 121, 139, 155, 160, 164, 166, 171, 175, 181, 184, 192, 194, 196, 212, 216, 218, 223, 244, 275, 275, 332, 343, 344, 383, 388, 450, 488, 515, 516, 530, 616, 620], "ζ = 1/4*": [45, 66, 76, 88, 90, 101, 103, 109, 109, 116, 137, 142, 154, 156, 165, 169, 170, 181, 182, 185, 190, 202, 204, 222, 234, 237, 239, 248, 291, 298, 342, 342, 358, 393, 393, 411, 499, 503, 510, 530, 591, 596], "ζ = 1/2": [49, 49, 96, 96, 108, 108, 122, 122, 128, 128, 140, 140, 161, 161, 170, 170, 177, 177, 184, 184, 208, 208, 215, 215, 248, 248, 266, 266, 310, 310, 343, 343, 351, 351, 421, 421, 490, 490, 511, 511, 578, 579]}, "(0, 0, ζ)": {"ζ = 0": [0, 0, 0, 54, 54, 88, 91, 97, 106, 107, 137, 139, 154, 155, 164, 166, 171, 174, 180, 181, 192, 194, 197, 216, 217, 218, 224, 244, 275, 275, 332, 332, 343, 344, 436, 450, 488, 488, 515, 516, 620, 645], "ζ = 1/4*": [17, 17, 23, 48, 48, 89, 91, 95, 105, 105, 139, 144, 155, 156, 162, 162, 175, 176, 177, 182, 190, 191, 200, 215, 216, 220, 224, 244, 275, 275, 332, 332, 344, 344, 442, 451, 488, 488, 515, 516, 619, 654], "ζ = 1/2": [29, 29, 35, 39, 40, 80, 97, 100, 101, 101, 139, 151, 157, 159, 159, 160, 173, 178, 180, 182, 185, 191, 201, 213, 216, 222, 223, 244, 275, 275, 332, 332, 344, 344, 450, 450, 488, 488, 516, 516, 620, 662]}}, "density_of_states": {"bin_width_cm-1": 40, "percent_of_modes": [1, 2, 12, 15, 17, 9, 7, 6, 8, 3, 4, 3, 5, 1, 1, 4, 0], "percent_imaginary": 3.2}, "mean_frequency_cm-1": null, "zero_point_energy_meV_per_atom": null, "vibrational_entropy_J_per_K_mol_atoms": null, "isochoric_heat_capacity_J_per_K_mol_atoms": null}, "ground_state": {"method": "r²SCAN+U", "program": "our DFT code", "energy_above_hull_meV_per_atom": 7, "magnetic_order": "antiferromagnetic"}, "notes_on_the_results": {"notes": ["For the interpolation, each force constant, apart from the dipoles' part, which is summed by Ewald's method, is shared among its pair's periodic images, with weights that fall as the seventh power of their distance, and the shares are then adjusted to meet Born and Huang's conditions of rotational invariance and zero stress. That leaves the modes at the superlattice's own wavevectors as they were calculated.", "There are imaginary modes at 4 of the 8 wavevectors that were calculated. The lowest calculated mode is 233i cm⁻¹ at q = (1/2, 1/2, 1/2). It has 52% of its kinetic energy on O and 44% on Co. O moves furthest. So the crystal would distort at 0 K, unless zero-point motion prevents it. Heat can make such a structure stable, which harmonic phonons can't show.", "The sums over the modes don't count as values, since they need every mode to be real. With every imaginary mode, which is 3.2% of all, taken as a real one of the same size, the sums over the zone give a mean frequency of 247 cm⁻¹, a zero-point energy of 45.9 meV per atom, and at 298 K an entropy of 26.7 and a heat capacity of 21.7 J/(K·mol of atoms). The lowest gap in the spectrum runs from 561 to 578 cm⁻¹.", "The forces are those of its calculated antiferromagnetic order at 0 K.", "Its d or f orbitals are ordered, and how its modes split depends on which of their states the search found.", "The dispersion's lines are in the reciprocal axes of the conventional cell, and run from Γ up to the wave that doubles the primitive cell. A point with * is interpolated, which is least sure for the lowest branches, and can make a real mode imaginary, or an imaginary one real. At ζ = 0 the longitudinal modes have their shift for that direction. On a superlattice under 10 Å across, a low mode with * can be off by half or more, as one was in our test of HfVGe. The moments make some equivalent directions unlike. Each line is only one of those, and its indices don't say which.", "The remaining notes are on the crystal's structure and ground state.", "The crystal's relaxation began in space group P4/nmm with 14 atoms in the primitive cell, and didn't keep that symmetry.", "The crystal lies 7 meV per atom above another structure of this formula, one from our own calculations in space group Ibca."]}, "run_times": {"this_property": ["Our DFT code, r²SCAN+U single point, 190 runs (spin-polarised): from 26 s (28 atoms, 64 k-points) to 2.2 min (56 atoms, 32 k-points) on 16 vCPUs, summing to 3.6 h.", "Our DFT code, PBEsol+U single point, 2 runs (28 atoms, 24 k-points, spin-polarised): 11 to 13 s each on 16 vCPUs (AMD EPYC).", "Our DFT code, PBEsol+U search for the lowest filling of the orbitals (28 atoms, 9 k-points, spin-polarised, light settings): 1.8 min on 4 vCPUs (AMD EPYC).", "Our DFT code, PBEsol+U relaxation, 2 runs (28 atoms, spin-polarised): 35 s (100 k-points, 2 steps) and 42 s (24 k-points, 15 steps) on 16 vCPUs (AMD EPYC).", "Our DFT code, PBEsol+U single point with band energies, 3 runs (28 atoms, 100 k-points, spin-polarised): from 23 s (bands at 19 k-points) to 46 s (bands at 75 k-points) on 16 vCPUs (AMD EPYC), summing to 1.8 min.", "Our DFT code, PBEsol+U DFPT permittivity and Born charges with their ground state (28 atoms, 60 k-points, 240-point k-mesh for the field's response in a reduced basis, spin-polarised): 8.2 min on 32 vCPUs (AMD EPYC).", "phonopy, phonon spectrum and thermal properties from given force constants (14 atoms): 6 s on 4 vCPUs (AMD EPYC).", "phonopy, phonon spectrum and thermal properties from given force constants (14 atoms): 79 s on 1 vCPU (Intel Xeon).", "phonopy, phonon density of states from given force constants (14 atoms): 28 s on 1 vCPU (Intel Xeon).", "phonopy, phonon dispersion from given force constants (14 atoms): 1 s on 1 vCPU (Intel Xeon).", "Together these used 63 vCPU-hours."]}}